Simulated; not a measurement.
{"formula": "La5Cu4Zn", "space_group": "P4/mmm", "property": "relaxed structure and formation energy", "method": {"name": "r²SCAN", "program": "dft", "known_error": "On alloys and other crystals with few anions or none in our tests, it missed measured formation enthalpies by 0.05 eV per atom and volumes by 1.5% on average. Its competing phases and elements may have used any of our builds. Put on one zero, their energies agreed within 0.13 meV per atom in nine of ten, but about one magnetic run in fifty ended in another state."}, "notes": ["A learned potential took the relaxation's first steps, and DFT finished it. No distortion of lower symmetry was looked for, except any that an order of spins or orbitals brings, so the crystal may be unstable against one.", "The hull is built from a list of measured and predicted phases of these elements, in the same method. Most of those were relaxed by a learned potential and then loosely by DFT, which in a few left the potential's cell as it was.", "In our tests the cohesive energies of 22 transition metals missed by 0.4 eV per atom on average, and a compound carries its elements' errors in proportion.", "The states at the Fermi level are averaged over about 0.1 eV.", "A label such as La1 counts that element's sites, in the structure's order.", "The formation energy is relative to double hcp La, fcc Cu and hcp Zn.", "Our list of phases has no other structure of this formula, so none was compared."], "structure": {"cell": {"a": 3.667, "c": 18.365}, "sites": [["La", "1a", 0, 0, 0], ["La", "2g", 0, 0, 0.1977], ["La", "2g", 0, 0, 0.3947], ["Cu", "2h", 0.5, 0.5, 0.0983], ["Cu", "2h", 0.5, 0.5, 0.2966], ["Zn", "1d", 0.5, 0.5, 0.5]], "relaxed_in": "r²SCAN", "before_relaxation": {"source": "a calculated one from the Alexandria database", "space_group": "P4/mmm", "cell": {"a": 3.67, "c": 18.499}, "sites": [["La", "1a", 0, 0, 0], ["La", "2g", 0, 0, 0.1982], ["La", "2g", 0, 0, 0.3953], ["Cu", "2h", 0.5, 0.5, 0.0983], ["Cu", "2h", 0.5, 0.5, 0.2967], ["Zn", "1d", 0.5, 0.5, 0.5]]}}, "values": {"formation_energy_eV_per_atom": -0.15, "energy_above_hull_meV_per_atom": 45, "cohesive_energy_eV_per_atom": 3.82, "band_gap_eV": 0.0, "states_at_fermi_level_per_eV_per_atom": 0.81, "unenhanced_sommerfeld_coefficient_mJ_per_K2_per_mol_of_atoms": 1.9, "density_g_per_cm3": 6.82, "volume_Å3_per_atom": 24.69, "magnetic_order": "none", "dimensions_of_bonding": 3, "is_polar": false, "nearest_neighbours_Å": {"La–Cu": 3.16, "La–Zn": 3.23}, "neighbours": {"La1": "8 Cu at 3.16 Å and 6 La (2 at 3.63 and 4 at 3.67 Å)", "La2": "8 Cu at 3.17 Å and 6 La (1 at 3.62, 1 at 3.63 and 4 at 3.67 Å)", "La3": "4 Cu at 3.16 Å, 4 Zn at 3.23 Å and 6 La (1 at 3.62, 4 at 3.67 and 1 at 3.87 Å)", "Cu1": "8 La (4 at 3.16 and 4 at 3.17 Å)", "Cu2": "8 La (4 at 3.16 and 4 at 3.17 Å) [cube]", "Zn": "8 La at 3.23 Å"}, "shortest_distances_of_other_pairs_Å": {"Cu–Cu": 3.61, "Zn–Zn": 3.67, "Cu–Zn": 3.74}, "lowest_mixture_of_other_formulas": [{"formula": "LaCu", "space_group": "Pnma", "share_of_atoms": 0.4, "formation_energy_eV_per_atom": -0.162, "structure_is_from": "the Materials Project"}, {"formula": "LaCu2", "space_group": "P6/mmm", "share_of_atoms": 0.3, "formation_energy_eV_per_atom": -0.195, "structure_is_from": "the Materials Project"}, {"formula": "La2Zn", "space_group": "I4/mmm", "share_of_atoms": 0.3, "formation_energy_eV_per_atom": -0.242, "structure_is_by_analogy": true}], "energy_above_that_mixture_meV_per_atom": 45}, "notes_on_the_results": {"notes": ["No lower state came from starting with parallel or opposed spins."]}, "run_times": {"relaxation_and_ground_state": ["The learned potential PET-MAD, first guess at the structure, which DFT may not use (10 atoms): 12 s on 4 vCPUs (AMD EPYC).", "r²SCAN single point, 10 runs: from 11 s (10 atoms, 128 k-points, light settings) to 45 s (20 atoms, 64 k-points, spin-polarised, light settings) on 4 vCPUs (AMD EPYC), summing to 4.1 min.", "r²SCAN single point, 3 runs (20 atoms, spin-polarised, light settings): from 13 s (81 k-points) to 46 s (98 k-points) on 16 vCPUs (AMD EPYC), summing to 86 s.", "r²SCAN relaxation (10 atoms, 162 k-points, 5 steps): 12 s on 16 vCPUs (AMD EPYC).", "r²SCAN single point with band energies (10 atoms, 256 k-points, bands at 124 k-points): 13 s on 16 vCPUs (AMD EPYC).", "Together these used 47 vCPU-minutes."]}}